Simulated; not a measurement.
{"title": "Selective deposition: binding and first reactions of APTES [(3-aminopropyl)triethoxysilane] on methylated amorphous SiO₂ (a model of SiOCH), with 2.8 Si–CH₃ and 1.4 OH per nm²", "notation": "A star marks what is bound to the surface. OEt is ethoxo.", "series": [{"series": "Selective deposition: APTES [(3-aminopropyl)triethoxysilane] on each surface", "what_changes": "the surface"}, {"series": "Selective deposition: each inhibitor on methylated amorphous SiO₂ (a model of SiOCH), with 2.8 Si–CH₃ and 1.4 OH per nm²", "what_changes": "the inhibitor"}], "method": {"slab": "The slab was cut from a glass that the learned potential PET-MAD-S 1.6 quenched from the melt, and that r²SCAN+rVV10 relaxed to zero stress. Its lower part is held, and the cut bonds there are capped with H or OH. That potential chose which silanols to condense, and CH₃ then took the place of four of the six OH that were left. One OH lies in the open, and the other is sheltered, on a Si that also bears a CH₃. r²SCAN+rVV10 relaxed that, and found none of a learned potential's annealed forms lower. For this record DFT relaxed all but the 34 held atoms of the slab's 109 (Si₂₉C₄H₂₀O₅₆), in a periodic cell of 12.05 by 12.04 Å at 91° (1.45 nm²) that is 35 Å high.", "dft": "Plane-wave PAW DFT, with a cutoff of 540 eV (around which the plane waves fade out), the Γ point alone, Gaussian smearing of 0.01 eV and a dipole correction. Each gas is one molecule in a box, at the same cutoff. Structures were converged on r²SCAN+rVV10's own forces, to 0.03 eV/Å unless a doubt says otherwise, by our optimiser, in which a learned potential only chooses the next point. Each energy is then a single point with a search for lower electronic states, magnetic ones included. The values in HSE06-D3(BJ), optB88-vdW, rev-vdW-DF2 and ωB97M-V are such single points on r²SCAN+rVV10's structures, and not those methods' own minima or saddles.", "search_for_poses": "Poses of the whole molecule were proposed by the learned potential PET-MAD-S 1.6.0 and another learned potential, from 240 starts and by brief heating. DFT relaxed 7 of the lowest. The bound state is the lowest that stayed whole, of those and of the reactions' own starts, and a lower one may exist.", "search_for_reactions": "The sorts of reaction were chosen by rule, from the molecule's groups and the face's sites. Each was searched with the potential PET-MAD (PET-MAD-S 1.6, learned from r²SCAN without spin), with D3(BJ) added, from many docked starts at a few sites of each kind and from the lowest poses, by climbing from half-made bonds and by driving them. A second search with a learned potential proposed further paths. DFT followed the likeliest paths of the likeliest sorts, going by their tops and by how firmly their products are held. A product is its own path's, and a lower one may lie at another site. A saddle has a negative curvature in DFT, and was followed down on both sides. No barrier was searched for between the gas, the bound state and a path's own start. A lower path, or another reaction altogether, may exist.", "warnings": "The optimiser's points go through the program's interface for dynamics, which can warn of a trajectory's energy whenever the search jumps to an unrelated structure. A real change of electronic state at a given structure shows against its single point, and is then listed as a doubt.", "states": "All of these are r²SCAN+rVV10's, unless a key names another method. An atom's number is its place in the cell, and a bonded neighbour is any atom within about 1.3 times the sum of the covalent radii, which at a saddle can be a mere contact. Energies count from the surface before the step, with any arriving gas far away. An imaginary wavenumber is from DFT's curvature along a direction that the optimiser's model gave, so its size is a lower limit. A slab's gap and edges are those of the whole thin slab at its k-points, surface states and underside included, so they aren't the material's own. Where a molecule has no bound empty level, its LUMO is a state of its box. The dipole is the whole cell's, and is positive where its positive end is on top. Lists of vibrations hold the other atoms still, and so can give a smaller imaginary one. Positions are those of the molecule and the atoms that hold it, with the vacuum along +z."}, "known_errors": ["This method's transition states missed our check against measurements: r²SCAN+rVV10 put 18 of 19, mostly of small molecules on silicon and metals, lower against the gas than experiments do, and was off by 0.38 eV on average (76% of their mean size, or 3.7 decades in a rate at 250 °C), and rev-vdW-DF2 by 0.30 eV (59%). A second check judged r²SCAN+rVV10's mean errors by pass marks that we fixed beforehand. Its measurements are mostly of small molecules, and its desorptions mostly of weakly bound ones, near 200 K. The 55 free-energy barriers to desorption from metals were 22% off, mostly too high, which passes, but is no better than guessing one value for all (rev-vdW-DF2 was 30% off, mostly too low, and misses). Without Au and Ag r²SCAN+rVV10's error is 32%, which would miss. The 31 on bare oxides and graphite were 18% off, which passes (rev-vdW-DF2 was 29% off, and misses). The 20 prefactors of desorption were 1.5 decades off, mostly too high, which only just passes, but is no better than guessing one value for all. The 16 free-energy barriers to a first reaction on metals were 26% off, mostly too low, which misses (rev-vdW-DF2 was 26% off, mostly too low, and misses). The 14 free-energy barriers to a layer's decomposition on metals were 51% off, mostly too high, which misses, and is no better than guessing one value for all (rev-vdW-DF2 was 50% off, and misses). The worst was four times too high, in a perfect layer that left its fragments no free site, and 3 more layers gave no value. The 10 chances that a precursor reacts at a collision were 4.2 decades off, too high in 8, which misses, and is no better than guessing one value for all (rev-vdW-DF2 was 4.0 decades off, too high in 8, and misses). About half of those references are our estimates from the dose that saturates a face, whereas the calculation is for its best site. The 12 chances that H₂ or CH₄ reacts at a collision with a metal were 1.6 decades off, too high in 12, which passes (rev-vdW-DF2 was 1.0 decades off, too high in 10, and passes). The 43 full layers' densities were 27% off, which misses. On metals the outcome was right for 42 of 43 molecules that react on heating, and 18 of 27 that leave whole, which misses. Another 5 of its slowest cases hadn't ended. No rate was checked for a precursor of Mo, Ru or Hf, on a native oxide, or for any precursor on a layer.", "In r²SCAN+rVV10, 39 bound states moved by 0.02 eV on average (1% of the binding), and by 0.2 eV at most. The tops of 34 fastest reactions moved by 0.11 eV (11% of the barrier): four were lower by 0.1 to 0.5 eV, and three were higher, the worst by 0.8 and 1.2 eV. Once a slower reaction's top fell by 0.5 eV, which made it the fastest. Both searches share their potentials and their rules for sites, so they can miss the same path.", "Outside the rates, energies are electronic ones, extrapolated to no smearing, with no zero-point, thermal or entropy terms and no spin–orbit coupling. They hold for this slab and coverage, and the slab's size wasn't varied for this case.", "The face is one ideal slab, without steps, defects or impurities other than any that its description names, and it carries one such molecule in each cell.", "These are calculated steps on ideal slabs, and no forecast of whether or where a film grows, even where the methods agree. A rule that we built on such steps called 22 of 50 published cases of selective deposition rightly (44%), where always saying “no selectivity” gets 25.", "The SiOCH slab may not be in its lowest form. "], "doubts": ["This is one patch of 1.5 nm² of one glass, whose sites differ from each other and from other patches'. It has strained small rings, and hollows about 5 Å deep. Its methyls are all on top, where a real low-k film also has them inside, and often pores."], "binding": {"value": {"quantity": "adsorption energy, which is negative where it binds. With its sign turned it's the barrier to desorption, if none lies in the way of adsorption", "eV": {"r²SCAN+rVV10": -1.44, "HSE06-D3(BJ)": -1.56, "optB88-vdW": -1.66, "rev-vdW-DF2": -1.29, "ωB97M-V": -1.49}, "agreement": "The slab's 5 methods with dispersion agree on the sign, and span 0.37 eV, or 26% of r²SCAN+rVV10's value."}, "relaxed_poses_above_the_lowest_in_r²SCAN+rVV10_eV": "0.00, 0.09, 0.16, 0.24, 0.27, 0.33, 0.34. These are the relaxations' own energies, before any search for a lower magnetic state.", "held_by": "1 bond between its N and the face's Si, 1 hydrogen bond between its O and the face's H and 2 hydrogen bonds between its H and the face's O", "shortest_distances_Å": {"its N to the face's Si": 1.96, "its O to the face's H": 1.75, "its H to the face's O": 2.03}, "states": {"the surface alone": {"bonded_neighbours_Å": {"Si62": "O68 1.62, O49 1.63, O89 1.64, O56 1.64", "H107": "O106 0.96"}, "bader_charges_e": {"Si62": 3.34, "H107": 0.61}, "gap_eV": {"r²SCAN+rVV10": 6.29, "HSE06-D3(BJ)": 7.33}, "band_edges_from_the_vacuum_eV": {"r²SCAN+rVV10": {"highest_filled": -7.73, "lowest_empty": -1.43}, "HSE06-D3(BJ)": {"highest_filled": -8.57, "lowest_empty": -1.24}}, "dipole_e_Å": -0.13}, "the free molecule": {"bonded_neighbours_Å": {"N110": "H125 1.01, H124 1.01, C111 1.47", "Si114": "O115 1.63, O118 1.63, O121 1.64, C113 1.86", "O118": "C119 1.43, Si114 1.63"}, "bader_charges_e": {"N110": -1.04, "Si114": 3.22, "O118": -1.41}, "homo_lumo_gap_eV": {"r²SCAN+rVV10": 5.48, "HSE06-D3(BJ)": 5.96}}, "the bound molecule": {"bonded_neighbours_Å": {"Si62": "O68 1.66, O56 1.69, O49 1.69, O89 1.70, N110 1.96", "H107": "O106 0.98", "N110": "H124 1.02, H125 1.03, C111 1.49, Si62 1.96", "Si114": "O121 1.63, O115 1.63, O118 1.66, C113 1.85", "O118": "C119 1.44, Si114 1.66"}, "bader_charges_e": {"Si62": 3.34, "H107": 0.65, "N110": -1.26, "Si114": 3.22, "O118": -1.4, "sum over the atoms from the gas": 0.09}, "gap_eV": {"r²SCAN+rVV10": 5.8, "HSE06-D3(BJ)": 6.68}, "dipole_e_Å": 0.45}}, "vibrations": {"method": "r²SCAN+rVV10, harmonic, with imaginary wavenumbers written as negative", "moving_atoms": "C9H24NO4Si2", "zero_point_energy_less_the_reactants_eV": 0.12, "wavenumbers_per_cm": [3478, 3368, 3343, 3131, 3111, 3110, 3105, 3104, 3104, 3095, 3072, 3054, 3049, 3048, 3046, 3032, 3025, 3024, 3017, 3014, 3001, 2997, 2997, 2982, 1632, 1511, 1510, 1507, 1492, 1489, 1487, 1484, 1481, 1479, 1478, 1477, 1433, 1413, 1413, 1410, 1408, 1390, 1387, 1386, 1358, 1350, 1332, 1322, 1319, 1313, 1254, 1248, 1187, 1179, 1174, 1174, 1132, 1129, 1123, 1118, 1096, 1084, 1062, 1060, 1018, 998, 985, 980, 951, 945, 894, 884, 823, 812, 809, 807, 800, 798, 780, 756, 724, 677, 657, 640, 612, 570, 528, 493, 471, 453, 414, 391, 375, 352, 332, 316, 299, 287, 280, 269, 257, 234, 215, 185, 171, 137, 133, 115, 110, 94, 85, 81, 71, 68, 64, 55, 45, 45, 32, 18]}, "positions_Å": "O49 1.60 6.66 11.50; O56 1.61 4.46 12.56; Si62 1.56 6.06 13.08; O68 0.21 5.84 14.02; O89 1.87 7.63 13.65; O106 -0.66 0.85 15.63; H107 -0.40 1.56 16.25; N110 3.26 5.64 13.97; C111 3.57 4.26 14.46; C112 2.63 3.87 15.58; C113 2.81 2.42 16.04; Si114 2.04 2.10 17.69; O115 2.62 3.14 18.81; C116 3.45 2.81 19.92; C117 4.88 2.57 19.48; O118 0.42 2.41 17.54; C119 -0.40 2.57 18.71; C120 -1.83 2.25 18.38; O121 2.29 0.61 18.28; C122 1.70 -0.57 17.71; C123 2.55 -1.77 18.07; H124 3.36 6.31 14.73; H125 3.95 5.92 13.27; H126 3.47 3.58 13.62; H127 4.61 4.24 14.79; H128 2.79 4.56 16.43; H129 1.60 4.02 15.25; H130 3.88 2.17 16.14; H131 2.42 1.73 15.28; H132 3.39 3.65 20.61; H133 3.05 1.92 20.42; H134 5.28 3.44 18.96; H135 4.93 1.71 18.81; H136 5.51 2.36 20.35; H137 -0.29 3.60 19.06; H138 -0.02 1.91 19.50; H139 -1.95 1.21 18.08; H140 -2.19 2.88 17.57; H141 -2.47 2.43 19.25; H142 0.69 -0.68 18.11; H143 1.62 -0.47 16.63; H144 3.54 -1.68 17.62; H145 2.08 -2.68 17.69; H146 2.66 -1.85 19.15"}, "reactions": [{"sort": "exchange of its OEt with the face's O–H", "equation": "O–H* + APTES → O–Si(OEt)₂(C₃H₈N)* + EtOH", "reacting_bonds": {"where_the_path's_search_began": "at an OH bonded to one Si, with that group's own hydrogen", "bonds_to_form": ["H107–O115", "Si114–O106"], "bonds_to_break": ["O106–H107", "Si114–O115"]}, "outcome": "One saddle was found on the path. The product has a lower form, which a learned potential found and DFT relaxed, and the way to it wasn't calculated.", "values": [{"quantity": "barrier, from the bound molecule to the highest saddle", "eV": {"r²SCAN+rVV10": 1.2, "HSE06-D3(BJ)": 1.33, "optB88-vdW": 1.18, "rev-vdW-DF2": 1.13, "ωB97M-V": 1.24}, "agreement": "The slab's 5 methods with dispersion span 0.20 eV, or 17% of r²SCAN+rVV10's value."}, {"quantity": "energy of the highest saddle, from the reactants apart", "eV": {"r²SCAN+rVV10": -0.24, "HSE06-D3(BJ)": -0.23, "optB88-vdW": -0.48, "rev-vdW-DF2": -0.16, "ωB97M-V": -0.25}, "agreement": "The slab's 5 methods with dispersion agree on the sign, and span 0.32 eV, or 133% of r²SCAN+rVV10's value."}, {"quantity": "reaction energy with all the products on the surface, from the reactants apart", "eV": {"r²SCAN+rVV10": -1.07, "HSE06-D3(BJ)": -1.16, "optB88-vdW": -1.31, "rev-vdW-DF2": -0.93, "ωB97M-V": -1.15}, "agreement": "The slab's 5 methods with dispersion agree on the sign, and span 0.38 eV, or 36% of r²SCAN+rVV10's value."}, {"quantity": "reaction energy with the by-product in the gas, from the reactants apart", "eV": {"r²SCAN+rVV10": -0.53, "HSE06-D3(BJ)": -0.62, "optB88-vdW": -0.64, "rev-vdW-DF2": -0.44, "ωB97M-V": -0.6}, "agreement": "The slab's 5 methods with dispersion agree on the sign, and span 0.20 eV, or 38% of r²SCAN+rVV10's value."}, {"quantity": "the same, with the product in its settled form", "eV": {"r²SCAN+rVV10": -0.85, "HSE06-D3(BJ)": -1.02, "optB88-vdW": -1.04, "rev-vdW-DF2": -0.81, "ωB97M-V": -0.91}, "agreement": "The slab's 5 methods with dispersion agree on the sign, and span 0.23 eV, or 27% of r²SCAN+rVV10's value."}, {"quantity": "desorption energy of the by-product, which includes the surface's relaxation afterwards, with no barrier searched for", "eV": {"r²SCAN+rVV10": 0.53, "HSE06-D3(BJ)": 0.54, "optB88-vdW": 0.67, "rev-vdW-DF2": 0.49, "ωB97M-V": 0.55}, "agreement": "The slab's 5 methods with dispersion agree on the sign, and span 0.18 eV, or 34% of r²SCAN+rVV10's value."}], "states": [{"state": "the path's start", "is": "a minimum", "energy_eV": -1.08, "lengths_Å": {"H107–O115": 1.69, "Si114–O106": 3.51, "O106–H107": 0.99, "Si114–O115": 1.69}, "bonded_neighbours_Å": {"O106": "H107 0.99, Si71 1.60", "H107": "O106 0.99", "Si114": "O118 1.66, O115 1.69, O121 1.69, C113 1.89, N110 2.17", "O115": "C116 1.44, Si114 1.69"}, "bader_charges_e": {"O106": -1.5, "H107": 0.65, "Si114": 3.2, "O115": -1.39, "sum over the atoms from the gas": 0.04}, "gap_eV": {"r²SCAN+rVV10": 4.47, "HSE06-D3(BJ)": 5.44}, "dipole_e_Å": -0.02, "other_bonds_since_the_reactants": "N110–Si114 formed"}, {"state": "the saddle", "is": "a saddle", "energy_eV": -0.24, "lengths_Å": {"H107–O115": 1.06, "Si114–O106": 2.3, "O106–H107": 1.39, "Si114–O115": 1.92}, "angles_deg": {"O106–H107–O115": 142, "Si114–O115–H107": 86, "H107–O106–Si114": 65, "O115–Si114–O106": 66}, "imaginary_wavenumber_per_cm": 130, "bonded_neighbours_Å": {"O106": "Si71 1.58", "H107": "O115 1.06", "Si114": "O121 1.68, O118 1.68, O115 1.92, C113 1.89, N110 2.01", "O115": "H107 1.06, C116 1.45, Si114 1.92"}, "bader_charges_e": {"O106": -1.58, "H107": 0.64, "Si114": 3.2, "O115": -1.29}, "gap_eV": {"r²SCAN+rVV10": 4.51, "HSE06-D3(BJ)": 5.5}, "dipole_e_Å": 0.0, "other_bonds_since_the_reactants": "N110–Si114 formed"}, {"state": "the path's end", "is": "a minimum", "energy_eV": -1.07, "lengths_Å": {"H107–O115": 0.97, "Si114–O106": 1.68, "O106–H107": 1.85, "Si114–O115": 3.7}, "bonded_neighbours_Å": {"O106": "Si71 1.61, Si114 1.68", "H107": "O115 0.97", "Si114": "O118 1.66, O106 1.68, O121 1.69, C113 1.88, N110 2.27", "O115": "H107 0.97, C116 1.42"}, "bader_charges_e": {"O106": -1.67, "H107": 0.59, "Si114": 3.2, "O115": -1.16}, "gap_eV": {"r²SCAN+rVV10": 4.87, "HSE06-D3(BJ)": 5.84}, "dipole_e_Å": 0.21, "other_bonds_since_the_reactants": "N110–Si114 formed"}, {"state": "the surface after the step", "is": "a minimum", "lengths_Å": {"Si114–O106": 1.63}, "bonded_neighbours_Å": {"O106": "Si71 1.60, Si114 1.63", "Si114": "O106 1.63, O121 1.64, O118 1.65, C113 1.86"}, "bader_charges_e": {"O106": -1.68, "Si114": 3.23}, "gap_eV": {"r²SCAN+rVV10": 4.42, "HSE06-D3(BJ)": 5.31}, "band_edges_from_the_vacuum_eV": {"r²SCAN+rVV10": {"highest_filled": -5.24, "lowest_empty": -0.81}, "HSE06-D3(BJ)": {"highest_filled": -5.96, "lowest_empty": -0.65}}, "dipole_e_Å": 0.35}, {"state": "the leaving gas", "is": "a molecule of C₂H₆O", "lengths_Å": {"H107–O115": 0.96}, "bonded_neighbours_Å": {"H107": "O115 0.96", "O115": "H107 0.96, C116 1.43"}, "bader_charges_e": {"H107": 0.56, "O115": -1.11}, "homo_lumo_gap_eV": {"r²SCAN+rVV10": 6.35, "HSE06-D3(BJ)": 6.97}}, {"state": "the settled product", "bonded_neighbours_Å": {"O106": "Si71 1.60, Si114 1.64", "Si114": "O118 1.62, O121 1.63, O106 1.64, C113 1.85"}, "bader_charges_e": {"O106": -1.69, "Si114": 3.24}, "gap_eV": {"r²SCAN+rVV10": 4.3, "HSE06-D3(BJ)": 5.26}, "dipole_e_Å": -0.2}], "vibrations_at_its_top": {"method": "r²SCAN+rVV10, harmonic, with imaginary wavenumbers written as negative", "moving_atoms": "C9H24NO4Si", "zero_point_energy_less_the_reactants_eV": 0.08, "wavenumbers_per_cm": [3555, 3470, 3129, 3103, 3102, 3102, 3096, 3094, 3093, 3087, 3075, 3059, 3041, 3040, 3036, 3027, 3019, 3014, 3011, 3007, 3003, 2970, 2964, 2277, 1624, 1512, 1508, 1505, 1494, 1492, 1486, 1483, 1479, 1476, 1472, 1471, 1442, 1412, 1405, 1400, 1396, 1388, 1381, 1380, 1349, 1329, 1325, 1321, 1316, 1295, 1283, 1249, 1185, 1180, 1178, 1167, 1132, 1121, 1116, 1096, 1085, 1082, 1076, 1064, 1048, 1024, 995, 955, 943, 928, 900, 891, 882, 851, 811, 805, 803, 796, 734, 717, 690, 640, 535, 511, 501, 459, 423, 410, 394, 361, 330, 318, 306, 294, 284, 272, 264, 257, 229, 218, 204, 178, 152, 139, 125, 114, 107, 102, 86, 82, 81, 70, 63, 48, 41, 24, -115]}, "positions_Å": {"the saddle": "Si71 10.43 0.69 14.55; O106 11.40 0.79 15.78; H107 12.73 1.20 15.69; N110 12.97 -0.95 17.14; C111 14.23 -1.38 17.79; C112 14.23 -0.79 19.19; C113 13.89 0.70 19.07; Si114 12.52 0.91 17.78; O115 13.61 1.31 16.27; C116 14.27 2.58 16.05; C117 15.65 2.35 15.50; O118 11.19 0.21 18.54; C119 9.84 0.61 18.38; C120 9.01 -0.58 17.95; O121 12.11 2.53 17.83; C122 11.64 3.15 19.02; C123 12.68 4.10 19.57; H124 13.02 -1.02 16.13; H125 12.19 -1.52 17.45; H126 14.33 -2.47 17.77; H127 15.05 -0.96 17.20; H128 13.46 -1.30 19.79; H129 15.18 -0.98 19.68; H130 14.78 1.26 18.76; H131 13.57 1.11 20.03; H132 13.65 3.16 15.36; H133 14.29 3.11 17.00; H134 15.62 1.81 14.56; H135 16.26 1.77 16.20; H136 16.15 3.31 15.33; H137 9.77 1.41 17.64; H138 9.47 1.00 19.33; H139 9.06 -1.38 18.69; H140 9.38 -0.97 17.00; H141 7.96 -0.30 17.81; H142 10.72 3.69 18.78; H143 11.38 2.40 19.77; H144 13.59 3.57 19.85; H145 12.30 4.61 20.46; H146 12.94 4.86 18.83", "the surface after the step": "Si71 10.30 0.68 14.51; O106 11.14 0.85 15.86; N110 10.60 -2.10 16.84; C111 11.43 -2.61 17.92; C112 11.63 -1.54 18.99; C113 12.17 -0.23 18.41; Si114 10.96 0.83 17.48; O118 9.40 0.42 17.81; C119 8.78 0.76 19.05; C120 7.54 -0.09 19.21; O121 11.19 2.41 17.89; C122 11.58 2.91 19.16; C123 13.04 3.31 19.17; H124 10.56 -2.76 16.08; H125 9.65 -1.93 17.16; H126 11.04 -3.52 18.39; H127 12.40 -2.86 17.50; H128 10.68 -1.36 19.50; H129 12.32 -1.93 19.75; H130 13.02 -0.44 17.75; H131 12.59 0.38 19.23; H137 8.53 1.83 19.05; H138 9.47 0.58 19.89; H139 7.80 -1.15 19.25; H140 6.86 0.06 18.37; H141 7.01 0.17 20.13; H142 10.94 3.78 19.37; H143 11.38 2.18 19.95; H144 13.67 2.45 18.97; H145 13.31 3.73 20.14; H146 13.23 4.06 18.40"}}, {"sort": "scission of its N–H bond", "equation": "APTES → C₉H₂₂NO₃Si* + H*, by N–H scission, opening one of the face's Si–O bonds", "reacting_bonds": {"where_the_path's_search_began": "with the molecule's H brought to an O atom bonded to two Si, and its N to a Si atom bonded to four O, across the bond between those", "bonds_to_form": ["H124–O89", "N110–Si62"], "bonds_to_break": ["N110–H124", "O89–Si62"]}, "outcome": "Two saddles were found on the path.", "values": [{"quantity": "barrier, from the bound molecule to the highest saddle", "eV": {"r²SCAN+rVV10": 1.34, "HSE06-D3(BJ)": 1.33, "optB88-vdW": 1.35, "rev-vdW-DF2": 1.35, "ωB97M-V": 1.35}, "agreement": "The slab's 5 methods with dispersion span 0.02 eV, or 1% of r²SCAN+rVV10's value."}, {"quantity": "energy of the highest saddle, from the reactants apart", "eV": {"r²SCAN+rVV10": -0.1, "HSE06-D3(BJ)": -0.22, "optB88-vdW": -0.31, "rev-vdW-DF2": 0.05, "ωB97M-V": -0.14}, "agreement": "The slab's 5 methods with dispersion disagree on the sign, and span 0.36 eV, or 360% of r²SCAN+rVV10's value."}, {"quantity": "reaction energy with all the products on the surface, from the reactants apart", "eV": {"r²SCAN+rVV10": -0.9, "HSE06-D3(BJ)": -1.01, "optB88-vdW": -1.05, "rev-vdW-DF2": -0.65, "ωB97M-V": -0.99}, "agreement": "The slab's 5 methods with dispersion agree on the sign, and span 0.40 eV, or 44% of r²SCAN+rVV10's value."}], "notes": ["Where two minima follow each other on the path, the saddle between them wasn't located. They can differ in conformation or in bonding."], "states": [{"state": "saddle 2", "is": "a saddle", "energy_eV": -0.1, "lengths_Å": {"H124–O89": 1.0, "N110–Si62": 1.77, "N110–H124": 1.81, "O89–Si62": 2.15}, "angles_deg": {"N110–H124–O89": 124, "Si62–O89–H124": 80, "H124–N110–Si62": 76, "O89–Si62–N110": 79}, "imaginary_wavenumber_per_cm": 32, "bonded_neighbours_Å": {"Si62": "O56 1.63, O68 1.63, O49 1.66, O89 2.15, N110 1.77", "O89": "H124 1.00, Si75 1.63, Si62 2.15", "N110": "H125 1.02, C111 1.48, Si62 1.77", "H124": "O89 1.00"}, "bader_charges_e": {"Si62": 3.32, "O89": -1.51, "N110": -1.51, "H124": 0.63, "sum over the atoms from the gas": -0.08}, "gap_eV": {"r²SCAN+rVV10": 4.89, "HSE06-D3(BJ)": 5.8}, "dipole_e_Å": 0.25}, {"state": "the path's end", "is": "a minimum", "energy_eV": -0.9, "lengths_Å": {"H124–O89": 0.98, "N110–Si62": 1.69, "N110–H124": 3.49, "O89–Si62": 3.45}, "bonded_neighbours_Å": {"Si62": "O56 1.60, O68 1.62, O49 1.66, N110 1.69", "O89": "H124 0.98, Si75 1.62", "N110": "H125 1.01, C111 1.47, Si62 1.69", "H124": "O89 0.98"}, "bader_charges_e": {"Si62": 3.32, "O89": -1.52, "N110": -1.58, "H124": 0.66, "sum over the atoms from the gas": -0.07}, "gap_eV": {"r²SCAN+rVV10": 4.88, "HSE06-D3(BJ)": 5.78}, "dipole_e_Å": 0.18}]}, {"sort": "condensation of its N–H with the face's O–H group", "equation": "OH* + APTES → C₉H₂₂NO₃Si* + H₂O", "reacting_bonds": {"where_the_path's_search_began": "in place of an OH bonded to one Si", "bonds_to_form": ["H124–O106", "Si71–N110"], "bonds_to_break": ["N110–H124", "Si71–O106"]}, "outcome": "One saddle was found on the path.", "values": [{"quantity": "barrier, from the bound molecule to the highest saddle", "eV": {"r²SCAN+rVV10": 1.69, "HSE06-D3(BJ)": 1.78, "optB88-vdW": 1.68, "rev-vdW-DF2": 1.58, "ωB97M-V": 1.8}, "agreement": "The slab's 5 methods with dispersion span 0.22 eV, or 13% of r²SCAN+rVV10's value."}, {"quantity": "energy of the highest saddle, from the reactants apart", "eV": {"r²SCAN+rVV10": 0.26, "HSE06-D3(BJ)": 0.22, "optB88-vdW": 0.02, "rev-vdW-DF2": 0.28, "ωB97M-V": 0.31}, "agreement": "The slab's 5 methods with dispersion agree on the sign, and span 0.29 eV, or 112% of r²SCAN+rVV10's value."}, {"quantity": "reaction energy with all the products on the surface, from the reactants apart", "eV": {"r²SCAN+rVV10": -0.53, "HSE06-D3(BJ)": -0.65, "optB88-vdW": -0.79, "rev-vdW-DF2": -0.5, "ωB97M-V": -0.6}, "agreement": "The slab's 5 methods with dispersion agree on the sign, and span 0.29 eV, or 55% of r²SCAN+rVV10's value."}, {"quantity": "reaction energy with the by-product in the gas, from the reactants apart", "eV": {"r²SCAN+rVV10": -0.1, "HSE06-D3(BJ)": -0.27, "optB88-vdW": -0.37, "rev-vdW-DF2": -0.12, "ωB97M-V": -0.22}, "agreement": "The slab's 5 methods with dispersion agree on the sign, and span 0.27 eV, about a value near zero."}, {"quantity": "desorption energy of the by-product, which includes the surface's relaxation afterwards, with no barrier searched for", "eV": {"r²SCAN+rVV10": 0.43, "HSE06-D3(BJ)": 0.39, "optB88-vdW": 0.42, "rev-vdW-DF2": 0.38, "ωB97M-V": 0.38}, "agreement": "The slab's 5 methods with dispersion agree on the sign, and span 0.05 eV, or 12% of r²SCAN+rVV10's value."}], "states": [{"state": "the saddle", "is": "a saddle", "energy_eV": 0.26, "lengths_Å": {"H124–O106": 1.21, "Si71–N110": 1.83, "N110–H124": 1.31, "Si71–O106": 1.93}, "angles_deg": {"N110–H124–O106": 132, "Si71–O106–H124": 75, "H124–N110–Si71": 77, "O106–Si71–N110": 75}, "imaginary_wavenumber_per_cm": 1090, "bonded_neighbours_Å": {"Si71": "O78 1.63, O66 1.67, O65 1.69, O106 1.93, N110 1.83", "O106": "H107 0.97, H124 1.21, Si71 1.93", "N110": "H125 1.02, H124 1.31, C111 1.48, Si71 1.83", "H124": "O106 1.21, N110 1.31"}, "bader_charges_e": {"Si71": 3.33, "O106": -1.3, "N110": -1.44, "H124": 0.56}, "gap_eV": {"r²SCAN+rVV10": 5.39, "HSE06-D3(BJ)": 6.28}, "dipole_e_Å": 0.37}, {"state": "the path's end", "is": "a minimum", "energy_eV": -0.53, "lengths_Å": {"H124–O106": 0.97, "Si71–N110": 1.7, "N110–H124": 2.07, "Si71–O106": 3.69}, "bonded_neighbours_Å": {"Si71": "O78 1.61, O65 1.63, O66 1.64, N110 1.70", "O106": "H107 0.97, H124 0.97", "N110": "H125 1.01, C111 1.47, Si71 1.70", "H124": "O106 0.97"}, "bader_charges_e": {"Si71": 3.33, "O106": -1.21, "N110": -1.55, "H124": 0.58}, "gap_eV": {"r²SCAN+rVV10": 4.95, "HSE06-D3(BJ)": 5.9}, "dipole_e_Å": 0.01}, {"state": "the surface after the step", "is": "a minimum", "lengths_Å": {"Si71–N110": 1.69}, "bonded_neighbours_Å": {"Si71": "O78 1.62, O65 1.62, O66 1.66, N110 1.69", "N110": "H125 1.01, C111 1.47, Si71 1.69"}, "bader_charges_e": {"Si71": 3.32, "N110": -1.56}, "gap_eV": {"r²SCAN+rVV10": 4.63, "HSE06-D3(BJ)": 5.53}, "band_edges_from_the_vacuum_eV": {"r²SCAN+rVV10": {"highest_filled": -5.66, "lowest_empty": -1.03}, "HSE06-D3(BJ)": {"highest_filled": -6.37, "lowest_empty": -0.83}}, "dipole_e_Å": 0.17}]}], "rates": {"about": "Rates are by transition-state theory, from each named method's energies on r²SCAN+rVV10's structures, with a value for each temperature. The spread is the range of the methods' logarithms. rev-vdW-DF2 and optB88-vdW are close kin, so their agreement shows little. Gases are ideal, with their translation, rigid rotation, symmetry number and spin. Calculated vibrations are r²SCAN+rVV10's harmonic ones, of the whole molecule and of the surface's light atoms that it engages. A small imaginary one counts as real, and any under 50 cm⁻¹ is raised to that. Estimated vibrations come from a rule of ours, which turns a gas's rigid motions into soft vibrations and is fitted to calculated ones, so their prefactors are only typical ones. On 919 calculated states, most of them outside that fit, it misses the free energy's thermal part by 12% on average (about 13-fold in a rate at 280 °C), and by far more with bulky ligands, so it's shifted to match a like calculated state where there is one. Every site is taken to cover 0.2 nm², to match the calculated one, to ignore its neighbours and to trap each molecule that strikes it while it's empty. Desorption follows from that by detailed balance. “At once” marks a constant over kT/h, about 10¹³ s⁻¹, where this theory fails and no spread is given. A reaction's rate is how fast an unreacted site is converted for good, if that were its only reaction. A product can fall back until its by-product leaves, or until a further step uses it up, which is assumed to take a second. Only the time that a site spends unreacted is counted, so a rate can exceed that step's. The rate includes the wait for a molecule, so it can't exceed the collisions, and methods that all reach that limit may still differ on the barrier. Tunnelling, other conformers and a weakly bound molecule's free gliding are left out, so the spread isn't the whole error. These are single steps on an ideal face, and not rates of growth.", "celsius": [150, 250, 350, 450], "gas_pressure_Pa": 10, "log10_collisions_with_a_site_per_second": [4.2, 4.2, 4.2, 4.1], "the_whole_molecule": {"vibrations": "calculated", "entropy_of_adsorption_J_per_mol_K_at_250_C_and_1_bar": -247, "desorption": {"log10_prefactor_per_second_at_250_C": 20.9, "arrhenius_activation_energy_eV_at_250_C": {"r²SCAN+rVV10": 1.3, "rev-vdW-DF2": 1.16, "optB88-vdW": 1.53, "HSE06-D3(BJ)": 1.42, "ωB97M-V": 1.36}, "log10_rate_constant_per_second": {"r²SCAN+rVV10": [5.4, 8.4, 10.4, 11.8], "rev-vdW-DF2": [7.1, 9.7, 11.5, 12.8], "optB88-vdW": [2.7, 6.2, 8.5, 10.2], "HSE06-D3(BJ)": [4.0, 7.2, 9.4, 11.0], "ωB97M-V": [4.7, 7.8, 9.9, 11.4], "spread": [4.4, 3.5, 3.0, 2.6]}}, "log10_share_of_sites_taken_if_it_did_not_react": {"r²SCAN+rVV10": [-1.2, -4.2, -6.2, -7.7], "rev-vdW-DF2": [-2.9, -5.6, -7.4, -8.7], "optB88-vdW": [0.0, -2.0, -4.4, -6.1], "HSE06-D3(BJ)": [-0.2, -3.0, -5.3, -6.8], "ωB97M-V": [-0.6, -3.6, -5.8, -7.3], "spread": [2.9, 3.6, 3.0, 2.6]}}, "reactions": [{"equation": "O–H* + APTES → O–Si(OEt)₂(C₃H₈N)* + EtOH", "vibrations": "calculated", "over_its_transition_state_from_the_bound_molecule": {"log10_prefactor_per_second_at_250_C": 11.1, "arrhenius_activation_energy_eV_at_250_C": {"r²SCAN+rVV10": 1.14, "rev-vdW-DF2": 1.07, "optB88-vdW": 1.13, "HSE06-D3(BJ)": 1.27, "ωB97M-V": 1.19}, "log10_rate_constant_per_second": {"r²SCAN+rVV10": [-2.4, 0.2, 1.9, 3.2], "rev-vdW-DF2": [-1.7, 0.8, 2.5, 3.7], "optB88-vdW": [-2.3, 0.3, 2.0, 3.3], "HSE06-D3(BJ)": [-4.0, -1.1, 0.8, 2.3], "ωB97M-V": [-3.0, -0.3, 1.5, 2.9], "spread": [2.3, 1.9, 1.7, 1.4]}}, "log10_reverse_rate_constant_per_second": {"r²SCAN+rVV10": [1.7, 3.5, 4.7, 5.5], "rev-vdW-DF2": [2.4, 4.0, 5.1, 5.9], "optB88-vdW": [1.7, 3.4, 4.6, 5.5], "HSE06-D3(BJ)": [0.4, 2.4, 3.8, 4.7], "ωB97M-V": [0.9, 2.8, 4.1, 5.0], "spread": [2.0, 1.6, 1.3, 1.2]}, "desorption_of_its_by_product": {"log10_rate_constant_per_second": {"r²SCAN+rVV10": [12.9, "at once", "at once", "at once"], "rev-vdW-DF2": ["at once", "at once", "at once", "at once"], "optB88-vdW": [11.3, 12.5, "at once", "at once"], "HSE06-D3(BJ)": [12.8, "at once", "at once", "at once"], "ωB97M-V": [12.7, "at once", "at once", "at once"]}}, "log10_chance_that_a_colliding_molecule_reacts_before_it_leaves": {"r²SCAN+rVV10": [-7.8, -8.2, -8.4, -8.6], "rev-vdW-DF2": [-8.7, -9.0, -9.1, -9.1], "optB88-vdW": [-5.0, -5.9, -6.5, -6.9], "HSE06-D3(BJ)": [-8.0, -8.3, -8.6, -8.7], "ωB97M-V": [-7.7, -8.1, -8.4, -8.5], "spread": [3.7, 3.1, 2.6, 2.2]}, "log10_rate_per_site_per_second_if_it_were_the_only_reaction": {"r²SCAN+rVV10": [-3.6, -4.0, -4.3, -4.5], "rev-vdW-DF2": [-4.5, -4.8, -4.9, -5.0], "optB88-vdW": [-2.3, -1.7, -2.4, -2.8], "HSE06-D3(BJ)": [-4.2, -4.2, -4.4, -4.6], "ωB97M-V": [-3.6, -3.9, -4.2, -4.4], "spread": [2.2, 3.1, 2.5, 2.2]}}, {"equation": "APTES → C₉H₂₂NO₃Si* + H*, by N–H scission, opening one of the face's Si–O bonds", "note": "By r²SCAN+rVV10 at 150 °C its product mostly falls back, so its rate rests on the assumed further step, and would be higher if that is quicker.", "vibrations": "calculated and estimated", "over_its_transition_state_from_the_bound_molecule": {"log10_prefactor_per_second_at_250_C": 11.1, "log10_rate_constant_per_second": {"r²SCAN+rVV10": [-4.1, -1.2, 0.8, 2.2], "rev-vdW-DF2": [-4.2, -1.3, 0.7, 2.1], "optB88-vdW": [-4.3, -1.3, 0.7, 2.1], "HSE06-D3(BJ)": [-4.1, -1.2, 0.8, 2.2], "ωB97M-V": [-4.3, -1.3, 0.7, 2.1], "spread": [0.2, 0.1, 0.1, 0.1]}}, "log10_rate_per_site_per_second_if_it_were_the_only_reaction": {"r²SCAN+rVV10": [-8.3, -10.3, -11.6, -12.6], "rev-vdW-DF2": [-11.3, -12.7, -13.7, -14.4], "optB88-vdW": [-8.0, -8.8, -10.4, -11.6], "HSE06-D3(BJ)": [-7.4, -9.3, -10.8, -11.9], "ωB97M-V": [-7.3, -9.4, -10.9, -12.0], "spread": [4.0, 3.9, 3.3, 2.8]}}, {"equation": "OH* + APTES → C₉H₂₂NO₃Si* + H₂O", "vibrations": "calculated and estimated", "over_its_transition_state_from_the_bound_molecule": {"log10_prefactor_per_second_at_250_C": 11.1, "log10_rate_constant_per_second": {"r²SCAN+rVV10": [-7.7, -4.1, -1.7, 0.1], "rev-vdW-DF2": [-6.3, -3.0, -0.7, 0.9], "optB88-vdW": [-7.6, -4.0, -1.6, 0.2], "HSE06-D3(BJ)": [-8.7, -4.9, -2.3, -0.5], "ωB97M-V": [-9.0, -5.1, -2.5, -0.6], "spread": [2.7, 2.1, 1.8, 1.5]}}, "log10_rate_per_site_per_second_if_it_were_the_only_reaction": {"r²SCAN+rVV10": [-8.9, -8.3, -7.9, -7.6], "rev-vdW-DF2": [-9.2, -8.5, -8.1, -7.8], "optB88-vdW": [-7.6, -6.0, -6.0, -5.9], "HSE06-D3(BJ)": [-8.9, -7.9, -7.6, -7.3], "ωB97M-V": [-9.6, -8.8, -8.3, -7.9], "spread": [2.0, 2.8, 2.3, 2.0]}}]}, "run_times": ["placing of the adsorbate's starts, by geometry alone: 12 s on 4 vCPUs (Intel Xeon).", "relaxations with a learned potential, and not DFT, 2 runs (146 atoms): 2 to 54 s each on one shared H100.", "anneals by molecular dynamics, and relaxations with a learned potential, and not DFT, 4 runs (137 to 146 atoms): 34 to 73 s each on one shared H100.", "search for poses with the learned potential PET-MAD-S 1.6.0 and D3 (146 atoms): 2,070 s on 16 vCPUs (AMD EPYC).", "r²SCAN+rVV10 relaxation, with the learned potential PET-MAD choosing the steps, 18 runs (109 to 146 atoms): 38 to 318 s each on 16 vCPUs (AMD EPYC, Intel Xeon).", "r²SCAN+rVV10 single point, with a search for lower electronic states, 25 runs (109 to 146 atoms): 52 to 248 s each on 16 vCPUs (AMD EPYC, Intel Xeon).", "r²SCAN+rVV10 relaxation of a molecule in the DFT code, with the learned potential PET-MAD choosing the steps (37 atoms): 35 s on 16 vCPUs (AMD EPYC).", "r²SCAN+rVV10 single point of a molecule in the DFT code, with a search for lower electronic states (37 atoms): 33 s on 16 vCPUs (AMD EPYC).", "search for the step's paths with the learned potential PET-MAD and D3(BJ), 3 runs (146 atoms): 2,710 to 8,044 s each on 16 vCPUs (Intel Xeon).", "first guesses at the step's saddles with the learned potential PET-MAD and D3(BJ), 3 runs (146 atoms): 448 to 629 s each on 16 vCPUs (AMD EPYC, Intel Xeon).", "searches for saddles and their ends with a learned potential, and not DFT, 9 runs (146 atoms): 47 to 378 s each on one shared H100.", "turning groups about their bonds, with no energies, 3 runs: 4 s each on 4 vCPUs (AMD EPYC).", "checks of the proposed structures with the learned potential PET-MAD and D3(BJ), 3 runs (146 atoms): 324 to 996 s each on 8 vCPUs (AMD EPYC).", "r²SCAN+rVV10 search for saddles and their ends in the DFT code, with the learned potential PET-MAD choosing the steps, 3 runs (146 atoms): 783 to 1,838 s each on 32 vCPUs (AMD EPYC, Intel Xeon).", "r²SCAN+rVV10 relaxation of a molecule in the DFT code, with the learned potential PET-MAD choosing the steps, 2 runs (3 to 9 atoms): 101 to 118 s each on 8 vCPUs (Intel Xeon).", "r²SCAN+rVV10 single point of a molecule in the DFT code, with a search for lower electronic states, 2 runs (3 to 9 atoms): 16 to 23 s each on 8 vCPUs (AMD EPYC).", "rev-vdW-DF2 single point, with a search for lower electronic states, 3 runs (109 to 146 atoms): 49 to 173 s each on 16 vCPUs (AMD EPYC, Intel Xeon).", "optB88-vdW single point, with a search for lower electronic states, 3 runs (109 to 146 atoms): 37 to 127 s each on 16 vCPUs (AMD EPYC, Intel Xeon).", "HSE06-D3(BJ) single point, with a search for lower electronic states, 2 runs (137 to 146 atoms): 239 to 428 s each on 16 vCPUs (AMD EPYC, Intel Xeon).", "ωB97M-V single point, with a search for lower electronic states, 2 runs (137 to 146 atoms): 1,442 to 1,948 s each on 16 vCPUs (Intel Xeon).", "rev-vdW-DF2 single point of a molecule in the DFT code, with a search for lower electronic states (37 atoms): 23 s on 16 vCPUs (AMD EPYC).", "optB88-vdW single point of a molecule in the DFT code, with a search for lower electronic states (37 atoms): 25 s on 16 vCPUs (AMD EPYC).", "HSE06-D3(BJ) single point of a molecule in the DFT code, with a search for lower electronic states (37 atoms): 19 s on one H200.", "ωB97M-V single point of a molecule in the DFT code, with a search for lower electronic states (37 atoms): 17 s on one H200.", "rev-vdW-DF2 single point of a molecule in the DFT code, with a search for lower electronic states, 2 runs (3 to 9 atoms): 13 to 15 s each on 8 vCPUs (AMD EPYC).", "optB88-vdW single point of a molecule in the DFT code, with a search for lower electronic states, 2 runs (3 to 9 atoms): 13 to 16 s each on 8 vCPUs (AMD EPYC).", "HSE06-D3(BJ) single point of a molecule in the DFT code, with a search for lower electronic states, 2 runs (3 to 9 atoms): 13 to 17 s each on 8 vCPUs (AMD EPYC).", "ωB97M-V single point of a molecule in the DFT code, with a search for lower electronic states, 2 runs (3 to 9 atoms): 34 to 45 s each on 8 vCPUs (AMD EPYC).", "HSE06-D3(BJ) single point, with a search for lower electronic states (109 atoms): 16 s on one H200.", "ωB97M-V single point, with a search for lower electronic states (109 atoms): 30 s on one H200.", "rev-vdW-DF2 single points on 4 structures in the DFT code, with a search for lower electronic states, 3 runs (146 atoms): 520 to 594 s each on 16 vCPUs (Intel Xeon).", "optB88-vdW single points on 4 structures in the DFT code, with a search for lower electronic states, 3 runs (146 atoms): 197 to 588 s each on 16 vCPUs (AMD EPYC, Intel Xeon).", "HSE06-D3(BJ) single points on 4 structures in the DFT code, with a search for lower electronic states, 3 runs (146 atoms): 1,026 to 1,717 s each on 16 vCPUs (AMD EPYC, Intel Xeon).", "ωB97M-V single points on 4 structures in the DFT code, with a search for lower electronic states, 3 runs (146 atoms): 2,065 to 7,881 s each on 16 vCPUs (AMD EPYC, Intel Xeon).", "r²SCAN+rVV10 force constants by finite differences in the DFT code, 15 runs (37 to 146 atoms): 116 to 4,199 s each on 16 vCPUs (AMD EPYC, Intel Xeon).", "r²SCAN+rVV10 force constants by finite differences in the DFT code (9 atoms): 602 s on 8 vCPUs (Intel Xeon)."]}